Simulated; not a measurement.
{"material": "amorphous SiO₂/largely crystalline HfO₂ with an oxide layer of 75% Ac and 25% Pm", "family": "dipole layers between amorphous silica and largely crystalline hafnia", "design": {"dopant": "Ac", "codopant": "Pm", "share": 25}, "added_cations_1e14_per_cm2": {"Ac": 5.44, "Pm": 1.81}, "method": "Learned potentials made this structure. NEP89 quenched the two films, and PET-MAD relaxed them, and then, with every mass set to 25 u, melted the middle of the stack at 5000 K, held it at 3200 K for 4.5 ps, cooled it to 1400 K in 9 ps and then to 100 K, and relaxed it. r²SCAN in our DFT code at 500 eV (PAW, Γ point, dipole correction) then relaxed it for up to 12 steps, towards 0.12 eV/Å. Atoms tagged 0 stayed where the potentials put them, and those tagged 2 moved as one body. The undoped stacks' and crystalline oxides' values were calculated beforehand in our DFT code, with the same PAW files. A threshold shift is the vacuum step of a blank, which is the same stack with a layer of HfO₂, less this stack's. The learned potential is poor for open 4f shells, so it melted La in place of Pm, and only the DFT relaxation tells the two apart. There Pm is trivalent, with its 4f electrons held in the core, so their levels are left out of the gap.", "check_against_measurements": "This method missed its check: for six elements, differences between mean shifts were 0.32 V off, where 0.25 was allowed and predicting no change gives 0.44. That supports a large change's direction, and not its size. The other quantities are unchecked. No measured shift was compared for Ac. No measured shift was compared for Pm.", "limits": "There is no silicon channel, gate metal or fixed charge, and the layer was put at the interface by hand. The potentials have no explicit long-range electrostatics. PET-MAD's energies favour large dipoles more than r²SCAN's do, so it probably exaggerates differences between layers. The slab's free faces can set its gap. The melt's height is fixed by an assumed volume for each oxide, which the added thickness mostly repeats.", "note": "This is one small glass. Its step scatters from glass to glass by 0.6 to 1.2 V, depending on the layer, so only the mean of many is a prediction. A state's shares are as our DFT code divides it among the atoms, and another division would give other shares.", "caution": "Some of these results are doubtful; see the notes after them.", "zero_of_the_shifts": "The blank only adds HfO₂ to HfO₂, which should shift nothing, yet its vacuum step lies 0.26 ± 0.05 V from that of the stack with no layer, for an unknown cause. So the zero of these shifts is unsure by about that much, and those from the blank were mostly more negative than the measured ones.", "threshold_shift_of_all_cells_V": {"mean": -0.536, "standard_error": 0.059, "cells": 127, "mean_from_the_stack_with_no_layer": -0.267}, "r2SCAN": {"vacuum_step_hafnia_less_silica_eV": -1.08, "slab_gap_eV": 4.148, "highest_filled_state_shares": {"Si": 0.0, "O": 0.93, "Hf": 0.04, "Ac": 0.03, "Pm": 0.0}, "lowest_empty_state_shares": {"Si": 0.0, "O": 0.44, "Hf": 0.56, "Ac": 0.01, "Pm": 0.0}, "threshold_shift_V": -1.012, "largest_force_left_eV_per_angstrom": 0.091, "dopants": {"Ac": {"effective_coordination_number": 5.1, "oxygen_bond_angstrom": 2.499, "share_of_its_oxygens_on_Si": 0.46, "share_of_its_oxygens_on_Hf": 0.54}, "Pm": {"effective_coordination_number": 5.03, "oxygen_bond_angstrom": 2.361, "share_of_its_oxygens_on_Si": 0.7, "share_of_its_oxygens_on_Hf": 0.3}}, "Si_O_Si_bridges": 41, "oxygens_on_one_Si": 14, "O_O_bonds": 0}, "structure_from_the_learned_potentials": {"cell_angstrom": [10.5, 10.5, 30.0], "elements": "Si O Si Si Si O O O O Si O O Si O O O O O Si O O Si O O Si Si O Si O Si O O O O Si O O Si O Si O O O Si Si O Si Si Si O Si O O O Si O O O O O O O O Si O O O O O Si O O O Hf Hf Hf Hf Hf Hf O Hf O Hf O O O O O Hf Hf O O O O Hf O O O Hf O O O O O Hf O O O O Hf Hf Hf Hf O O O O O O O O Hf O Hf O O O Hf O O O O Hf O O O O Hf O Hf O O Hf O Ac O Ac O O Ac Ac O O O O Pm Pm O O O Ac Ac O O", "tags": "11110110001110111110001100100110001001000111100100111100011001000011011112122121111121212221122221111212121121221211221111211221112211222222122211111111111111111111", "positions_angstrom": [[7.635, 1.618, 16.204], [6.29, 0.624, 16.248], [7.565, 8.996, 11.998], [0.955, 7.083, 9.728], [8.864, 7.868, 6.487], [2.882, 8.803, 15.412], [0.927, 5.502, 9.459], [5.533, 2.681, 6.825], [7.373, 4.471, 6.185], [2.384, 2.802, 9.04], [1.752, 7.295, 11.162], [3.4, 0.138, 13.679], [4.686, 4.705, 12.042], [10.433, 10.126, 8.715], [4.55, 10.096, 10.566], [8.7, 1.215, 9.909], [9.387, 4.133, 10.422], [3.404, 1.824, 9.837], [8.396, 7.415, 9.511], [9.747, 3.645, 5.536], [7.304, 3.575, 8.629], [9.928, 2.061, 5.916], [5.988, 5.085, 12.885], [1.116, 4.777, 11.919], [4.35, 5.27, 8.944], [6.373, 3.944, 7.335], [9.304, 0.509, 13.608], [0.784, 9.171, 7.703], [3.167, 4.187, 8.825], [1.901, 6.164, 12.423], [1.399, 6.529, 13.855], [6.188, 0.344, 5.806], [8.029, 0.079, 7.651], [1.421, 7.861, 8.389], [0.488, 4.338, 10.482], [2.064, 2.247, 7.577], [4.922, 0.519, 8.158], [2.178, 10.023, 14.585], [10.311, 8.581, 6.566], [8.949, 4.845, 6.317], [3.718, 6.763, 9.024], [9.546, 8.97, 15.429], [1.606, 0.84, 15.365], [8.472, 4.567, 9.158], [4.753, 0.928, 9.737], [1.906, 10.106, 7.02], [2.13, 1.106, 6.443], [7.515, 1.417, 11.006], [5.07, 1.144, 6.658], [5.334, 5.141, 7.676], [8.876, 2.082, 13.565], [7.313, 0.052, 11.854], [6.088, 1.734, 10.304], [7.78, 5.934, 9.704], [7.746, 10.481, 6.045], [3.649, 1.097, 5.86], [9.071, 6.394, 5.812], [5.049, 5.014, 10.437], [3.968, 3.348, 12.411], [9.815, 1.931, 7.545], [0.899, 1.515, 5.445], [10.166, 2.975, 13.839], [9.45, 4.824, 7.874], [9.256, 0.728, 8.484], [8.181, 7.773, 7.972], [7.981, 8.925, 5.606], [3.539, 5.948, 12.359], [8.915, 8.589, 12.863], [8.751, 1.072, 5.328], [9.84, 9.53, 13.96], [7.526, 8.374, 10.477], [1.116, 2.929, 10.03], [2.877, 2.755, 17.941], [7.009, 9.218, 24.243], [6.325, 6.834, 16.953], [8.759, 6.634, 23.144], [5.256, 1.382, 23.141], [3.458, 5.502, 20.403], [5.257, 6.632, 23.145], [1.856, 9.162, 20.444], [7.093, 5.749, 20.512], [8.119, 7.912, 17.597], [9.292, 6.127, 17.579], [4.725, 5.619, 16.831], [1.756, 0.013, 24.612], [8.506, 4.274, 20.767], [0.012, 5.225, 22.664], [7.958, 5.717, 16.064], [0.008, 9.221, 24.243], [1.757, 6.632, 23.148], [0.004, 10.475, 22.659], [1.671, 6.387, 21.121], [2.171, 3.89, 20.391], [3.506, 10.47, 22.657], [0.008, 3.969, 24.245], [7.009, 2.495, 22.853], [1.755, 2.819, 24.669], [7.292, 5.636, 18.556], [1.018, 7.562, 19.582], [5.722, 9.253, 20.137], [9.731, 9.069, 19.806], [8.759, 8.07, 24.67], [7.689, 2.255, 14.692], [5.257, 0.011, 24.614], [7.798, 9.38, 20.62], [0.009, 7.751, 22.853], [2.068, 1.209, 20.92], [5.33, 8.662, 17.141], [8.756, 0.011, 24.618], [3.77, 9.886, 20.718], [8.759, 1.383, 23.143], [3.508, 9.218, 24.242], [0.288, 0.414, 20.215], [1.757, 8.072, 24.672], [8.235, 7.276, 20.897], [0.257, 7.72, 17.62], [7.01, 10.468, 22.658], [3.507, 7.745, 22.856], [4.808, 4.014, 19.967], [3.691, 0.098, 18.918], [10.318, 2.524, 19.667], [5.608, 10.305, 18.243], [0.007, 2.503, 22.85], [3.618, 2.337, 19.762], [10.272, 5.77, 19.395], [7.009, 7.745, 22.854], [8.755, 5.261, 24.615], [9.416, 9.48, 17.467], [7.628, 10.349, 18.787], [5.366, 1.862, 18.468], [5.258, 2.819, 24.668], [3.504, 5.218, 22.662], [0.119, 4.266, 20.645], [4.941, 1.206, 21.03], [7.005, 5.219, 22.659], [3.507, 2.496, 22.854], [5.256, 5.26, 24.617], [3.506, 3.967, 24.245], [8.759, 2.82, 24.671], [1.755, 1.384, 23.14], [8.08, 2.425, 12.147], [5.258, 8.07, 24.668], [7.008, 3.967, 24.243], [1.757, 5.262, 24.624], [0.717, 2.489, 16.928], [9.916, 7.524, 10.024], [2.221, 6.386, 16.162], [5.222, 6.48, 20.996], [8.99, 0.823, 16.564], [4.711, 3.297, 16.518], [7.47, 2.436, 19.588], [6.288, 8.328, 12.694], [7.493, 2.853, 17.216], [0.226, 5.042, 16.725], [8.766, 0.737, 20.998], [5.2, 9.384, 14.8], [2.117, 2.515, 13.464], [2.643, 3.699, 15.29], [0.928, 9.479, 13.632], [0.404, 0.239, 18.256], [4.524, 7.899, 10.857], [7.788, 6.119, 13.817], [2.699, 6.649, 18.841], [6.252, 7.353, 15.04]]}, "structure_after_r2SCAN": {"cell_angstrom": [10.5, 10.5, 30.0], "elements": "Si O Si Si Si O O O O Si O O Si O O O O O Si O O Si O O Si Si O Si O Si O O O O Si O O Si O Si O O O Si Si O Si Si Si O Si O O O Si O O O O O O O O Si O O O O O Si O O O Hf Hf Hf Hf Hf Hf O Hf O Hf O O O O O Hf Hf O O O O Hf O O O Hf O O O O O Hf O O O O Hf Hf Hf Hf O O O O O O O O Hf O Hf O O O Hf O O O O Hf O O O O Hf O Hf O O Hf O Ac O Ac O O Ac Ac O O O O Pm Pm O O O Ac Ac O O", "tags": "11110110001110111110001100100110001001000111100100111100011001000011011112122121111121212221122221111212121121221211221111211221112211222222122211111111111111111111", "positions_angstrom": [[7.276, 1.58, 16.084], [5.885, 0.652, 16.097], [7.424, 9.008, 11.955], [0.908, 7.073, 9.715], [8.864, 7.868, 6.487], [2.682, 8.815, 15.32], [0.901, 5.491, 9.453], [5.533, 2.681, 6.825], [7.373, 4.471, 6.185], [2.384, 2.802, 9.04], [1.668, 7.269, 11.164], [3.186, 0.173, 13.617], [4.515, 4.629, 12.034], [10.433, 10.126, 8.715], [4.543, 10.102, 10.571], [8.69, 1.242, 9.886], [9.367, 4.1, 10.406], [3.382, 1.802, 9.812], [8.34, 7.407, 9.516], [9.747, 3.645, 5.536], [7.304, 3.575, 8.629], [9.928, 2.061, 5.916], [5.799, 4.942, 12.926], [1.024, 4.732, 11.926], [4.35, 5.27, 8.944], [6.373, 3.944, 7.335], [9.103, 0.446, 13.577], [0.784, 9.171, 7.703], [3.167, 4.187, 8.825], [1.79, 6.129, 12.424], [1.22, 6.55, 13.812], [6.188, 0.344, 5.806], [8.029, 0.079, 7.651], [1.421, 7.861, 8.389], [0.462, 4.314, 10.463], [2.064, 2.247, 7.577], [4.922, 0.519, 8.158], [1.965, 10.025, 14.496], [10.311, 8.581, 6.566], [8.949, 4.845, 6.317], [3.718, 6.763, 9.024], [9.316, 8.886, 15.354], [1.349, 0.823, 15.256], [8.467, 4.56, 9.153], [4.736, 0.924, 9.736], [1.906, 10.106, 7.02], [2.13, 1.106, 6.443], [7.473, 1.434, 10.956], [5.07, 1.144, 6.658], [5.334, 5.141, 7.676], [8.732, 2.026, 13.547], [7.243, 0.052, 11.739], [6.056, 1.777, 10.251], [7.759, 5.914, 9.69], [7.746, 10.481, 6.045], [3.649, 1.097, 5.86], [9.071, 6.394, 5.812], [4.983, 5.003, 10.462], [3.699, 3.305, 12.31], [9.815, 1.931, 7.545], [0.899, 1.515, 5.445], [10.054, 2.854, 13.888], [9.45, 4.824, 7.874], [9.256, 0.728, 8.484], [8.181, 7.773, 7.972], [7.981, 8.925, 5.606], [3.416, 5.909, 12.37], [8.773, 8.55, 12.782], [8.751, 1.072, 5.328], [9.655, 9.473, 13.902], [7.407, 8.314, 10.464], [1.093, 2.916, 9.998], [2.475, 2.778, 17.905], [6.562, 9.241, 24.202], [5.952, 6.859, 16.889], [8.312, 6.657, 23.103], [4.81, 1.405, 23.1], [3.037, 5.52, 20.368], [4.81, 6.655, 23.104], [1.427, 9.204, 20.387], [6.661, 5.772, 20.466], [7.745, 7.944, 17.546], [8.922, 6.137, 17.544], [4.344, 5.666, 16.834], [1.309, 0.036, 24.571], [8.087, 4.322, 20.764], [-0.435, 5.248, 22.624], [7.59, 5.757, 16.046], [-0.439, 9.244, 24.203], [1.31, 6.655, 23.107], [-0.442, 10.498, 22.618], [1.245, 6.424, 21.094], [1.746, 3.918, 20.379], [3.059, 10.493, 22.616], [-0.439, 3.992, 24.204], [6.562, 2.518, 22.812], [1.308, 2.842, 24.628], [6.91, 5.645, 18.525], [0.609, 7.58, 19.548], [5.285, 9.287, 20.082], [9.319, 9.09, 19.743], [8.312, 8.093, 24.63], [7.477, 2.221, 14.588], [4.81, 0.034, 24.573], [7.386, 9.418, 20.522], [-0.438, 7.774, 22.812], [1.636, 1.236, 20.875], [5.004, 8.702, 17.059], [8.309, 0.034, 24.577], [3.345, 9.931, 20.66], [8.312, 1.406, 23.102], [3.061, 9.242, 24.201], [-0.129, 0.442, 20.138], [1.311, 8.095, 24.631], [7.784, 7.308, 20.849], [-0.108, 7.717, 17.588], [6.563, 10.492, 22.617], [3.06, 7.768, 22.815], [4.38, 4.05, 19.898], [3.263, 0.125, 18.864], [9.875, 2.553, 19.631], [5.185, 10.326, 18.188], [-0.44, 2.526, 22.81], [3.184, 2.378, 19.708], [9.86, 5.795, 19.379], [6.562, 7.768, 22.813], [8.308, 5.284, 24.574], [9.079, 9.454, 17.377], [7.189, 10.373, 18.728], [4.978, 1.864, 18.425], [4.811, 2.842, 24.627], [3.057, 5.241, 22.621], [-0.312, 4.282, 20.612], [4.49, 1.236, 20.999], [6.558, 5.242, 22.619], [3.06, 2.519, 22.813], [4.809, 5.283, 24.577], [3.06, 3.99, 24.204], [8.312, 2.843, 24.63], [1.308, 1.407, 23.099], [8.037, 2.423, 12.101], [4.811, 8.093, 24.627], [6.561, 3.99, 24.202], [1.311, 5.285, 24.583], [0.353, 2.499, 16.765], [9.868, 7.521, 10.005], [1.915, 6.382, 16.159], [4.787, 6.502, 20.969], [8.588, 0.727, 16.452], [4.406, 3.315, 16.504], [7.099, 2.468, 19.511], [6.152, 8.402, 12.712], [7.125, 2.814, 17.101], [-0.164, 5.038, 16.706], [8.331, 0.75, 20.954], [4.908, 9.375, 14.783], [1.922, 2.478, 13.464], [2.331, 3.678, 15.226], [0.736, 9.433, 13.55], [0.002, 0.262, 18.194], [4.367, 7.896, 10.911], [7.517, 6.186, 13.795], [2.297, 6.687, 18.83], [5.821, 7.323, 14.978]]}, "notes_on_the_results": {"known_limit": "Where our DFT code holds a lanthanide's 4f shell in the core, it uses pslibrary's PAW files with an added f projector. That projector was set by agreement with VASP, so a repeat in VASP isn't wholly independent. "}, "run_times": ["melt and quench of 2 cells with the learned potential PET-MAD, 64 runs (164 atoms): 2,032 to 6,404 s each on 4 vCPUs (AMD EPYC, Intel Xeon).", "r²SCAN relaxation in our DFT code, 127 runs (164 atoms): 385 to 2,608 s each on 16 vCPUs (AMD EPYC, Intel Xeon).", "HSE06 single point in our DFT code, 4 runs (164 atoms): 927 to 1,540 s each on 16 vCPUs (AMD EPYC)."]}